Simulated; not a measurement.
{"material": "amorphous SiO₂/largely crystalline HfO₂ with an oxide layer of Ra", "family": "dipole layers between amorphous silica and largely crystalline hafnia", "design": {"dopant": "Ra", "codopant": null, "share": 50}, "added_cations_1e14_per_cm2": {"Ra": 7.26}, "method": "Learned potentials made this structure. NEP89 quenched the two films, and PET-MAD relaxed them, and then, with every mass set to 25 u, melted the middle of the stack at 5000 K, held it at 3200 K for 4.5 ps, cooled it to 1400 K in 9 ps and then to 100 K, and relaxed it. r²SCAN at 500 eV (PAW, Γ point, dipole correction) then relaxed it for up to 12 steps, towards 0.12 eV/Å. Atoms tagged 0 stayed where the potentials put them, and those tagged 2 moved as one body. The undoped stacks' and crystalline oxides' values were calculated beforehand in the DFT code, with the same PAW files. A threshold shift is the vacuum step of a blank, which is the same stack with a layer of HfO₂, less this stack's.", "check_against_measurements": "This method missed its check: for six elements, differences between mean shifts were 0.32 V off, where 0.25 was allowed and predicting no change gives 0.44. That supports a large change's direction, and not its size. The other quantities are unchecked. No measured shift was compared for Ra.", "limits": "There is no silicon channel, gate metal or fixed charge, and the layer was put at the interface by hand. The potentials have no explicit long-range electrostatics. PET-MAD's energies favour large dipoles more than r²SCAN's do, so it probably exaggerates differences between layers. The slab's free faces can set its gap. The melt's height is fixed by an assumed volume for each oxide, which the added thickness mostly repeats.", "note": "This is one small glass. Its step scatters from glass to glass by 0.6 to 1.2 V, depending on the layer, so only the mean of many is a prediction. A state's shares are as the DFT code divides it among the atoms, and another division would give other shares.", "zero_of_the_shifts": "The blank only adds HfO₂ to HfO₂, which should shift nothing, yet its vacuum step lies 0.26 ± 0.05 V from that of the stack with no layer, for an unknown cause. So the zero of these shifts is unsure by about that much, and those from the blank were mostly more negative than the measured ones.", "threshold_shift_of_all_cells_V": {"mean": -1.057, "standard_error": 0.083, "cells": 127, "mean_from_the_stack_with_no_layer": -0.793}, "r2SCAN": {"vacuum_step_hafnia_less_silica_eV": 0.159, "slab_gap_eV": 2.667, "highest_filled_state_shares": {"Si": 0.0, "O": 0.95, "Hf": 0.05, "Ra": 0.0}, "lowest_empty_state_shares": {"Si": 0.5, "O": 0.5, "Hf": 0.0, "Ra": 0.0}, "threshold_shift_V": -1.954, "largest_force_left_eV_per_angstrom": 0.112, "dopants": {"Ra": {"effective_coordination_number": 5.85, "oxygen_bond_angstrom": 2.784, "share_of_its_oxygens_on_Si": 0.28, "share_of_its_oxygens_on_Hf": 0.78}}, "Si_O_Si_bridges": 44, "oxygens_on_one_Si": 8, "O_O_bonds": 0}, "structure_from_the_learned_potentials": {"cell_angstrom": [10.5, 10.5, 30.0], "elements": "Si O O Si O O Si O O O O O O O O O O O Si Si O Si O O O O Si Si O O Si O O Si Si O Si O Si Si O O O O Si Si O O O O O O O Si Si O O O Si Si Si O O Si O O O Si O O O Si O O O O Hf O O O O Hf O O O O Hf O O O O O O Hf O Hf O O Hf O O O O Hf Hf Hf Hf Hf O Hf Hf Hf Hf O Hf Hf Hf O Hf O O O O Hf O Hf O O O O O O O O O O Hf O O Hf O Hf O O O Ra O Ra O Ra Ra Ra O Ra Ra O O O O Ra", "tags": "0010011010001101100100001001101110110010011110000110110111001001011101011112112111121122221212222122122211212111212211221112211122121222112221121111111111111111", "positions_angstrom": [[9.808, 4.388, 6.261], [6.827, 3.411, 8.055], [9.028, 6.464, 12.168], [0.954, 9.727, 6.708], [6.502, 7.398, 5.712], [4.9, 6.74, 10.097], [3.0, 4.575, 9.552], [2.878, 5.903, 8.617], [8.689, 7.704, 10.003], [0.759, 0.532, 5.723], [5.803, 4.938, 6.264], [9.678, 7.114, 7.716], [5.417, 1.944, 13.113], [2.668, 4.106, 14.514], [9.866, 4.404, 7.876], [2.906, 8.283, 9.455], [9.228, 1.717, 12.256], [4.779, 7.23, 7.549], [6.358, 0.833, 6.696], [8.749, 0.356, 11.454], [8.28, 4.0, 5.867], [10.03, 7.358, 6.153], [0.396, 3.266, 5.768], [7.738, 0.859, 7.595], [6.238, 5.93, 11.808], [0.888, 8.255, 6.027], [6.811, 3.658, 6.458], [9.878, 7.003, 10.894], [4.68, 0.216, 11.286], [4.859, 0.7, 7.412], [0.012, 4.348, 9.372], [3.406, 7.479, 11.942], [4.407, 5.747, 13.375], [3.263, 0.778, 7.847], [5.72, 3.16, 9.153], [3.549, 4.863, 11.062], [3.914, 7.117, 8.893], [10.159, 9.804, 7.73], [5.816, 1.287, 11.699], [6.037, 6.415, 6.908], [4.265, 3.652, 8.874], [8.018, 4.088, 12.525], [7.122, 0.381, 11.768], [1.576, 3.829, 9.428], [4.517, 6.112, 11.661], [0.844, 1.93, 6.573], [7.196, 6.24, 8.066], [6.655, 10.052, 5.715], [10.175, 5.834, 5.586], [2.814, 1.95, 11.899], [0.004, 5.829, 9.991], [2.39, 1.992, 7.136], [2.229, 9.859, 11.404], [3.12, 0.669, 11.01], [7.415, 8.677, 6.11], [0.782, 7.794, 11.27], [9.643, 3.495, 10.451], [3.126, 0.989, 9.428], [9.21, 0.554, 8.242], [8.287, 7.394, 8.484], [9.409, 3.324, 12.065], [6.299, 2.237, 5.852], [8.869, 8.301, 5.465], [2.336, 8.278, 10.985], [10.222, 1.77, 7.773], [7.343, 6.274, 14.132], [2.904, 6.794, 15.313], [3.67, 5.475, 14.789], [7.6, 8.695, 7.752], [8.998, 0.5, 9.846], [2.43, 9.941, 7.376], [7.618, 5.693, 12.668], [8.151, 9.7, 18.889], [9.369, 3.467, 15.96], [6.454, 0.112, 20.913], [6.463, 9.101, 24.524], [10.117, 2.627, 17.733], [2.37, 5.107, 17.908], [2.964, 9.103, 24.525], [9.577, 2.351, 20.379], [0.517, 8.605, 16.814], [6.472, 9.21, 17.664], [9.961, 0.729, 15.82], [4.709, 6.698, 22.521], [4.538, 4.889, 16.072], [2.695, 0.5, 14.283], [4.707, 2.7, 24.097], [9.961, 6.662, 24.482], [1.211, 9.422, 22.712], [2.961, 3.849, 24.535], [4.166, 2.733, 18.684], [6.458, 1.407, 24.468], [8.084, 9.058, 16.387], [2.961, 0.038, 22.992], [1.203, 1.452, 22.512], [6.463, 0.038, 22.995], [4.707, 1.447, 22.512], [6.068, 2.417, 10.475], [9.962, 0.042, 22.998], [9.963, 9.105, 24.53], [10.009, 10.424, 20.871], [4.712, 9.42, 22.706], [8.211, 1.451, 22.516], [4.713, 7.954, 24.102], [0.959, 1.351, 20.341], [8.181, 0.852, 20.105], [1.208, 2.7, 24.102], [0.534, 4.048, 15.013], [6.456, 3.849, 24.525], [1.741, 6.952, 17.081], [8.288, 3.965, 20.346], [1.186, 5.016, 19.77], [8.214, 7.954, 24.103], [5.194, 0.051, 18.659], [6.459, 5.289, 23.001], [2.96, 5.289, 23.008], [9.643, 10.034, 17.274], [6.882, 5.3, 20.799], [1.212, 7.956, 24.107], [9.959, 1.41, 24.473], [4.276, 2.193, 15.762], [1.2, 3.059, 19.235], [9.283, 9.572, 12.169], [9.961, 5.292, 23.009], [8.214, 6.7, 22.52], [3.478, 2.163, 13.854], [5.468, 9.645, 15.997], [9.078, 4.258, 18.523], [8.212, 4.174, 22.715], [8.215, 9.423, 22.71], [9.946, 5.136, 20.896], [2.961, 6.661, 24.478], [6.581, 7.366, 18.253], [2.957, 1.407, 24.463], [1.21, 4.176, 22.72], [6.464, 6.658, 24.473], [3.317, 3.461, 17.032], [6.793, 2.497, 20.029], [4.706, 4.171, 22.71], [8.209, 2.703, 24.102], [9.958, 3.851, 24.534], [4.946, 1.352, 20.12], [2.786, 5.442, 20.788], [1.207, 6.703, 22.524], [8.5, 1.45, 18.001], [8.355, 6.193, 16.438], [0.712, 6.804, 18.978], [5.78, 8.525, 13.763], [3.189, 7.928, 17.985], [4.972, 5.55, 19.168], [7.15, 1.863, 15.539], [3.077, 10.409, 16.874], [2.93, 0.586, 20.633], [8.776, 7.607, 20.243], [2.608, 8.249, 20.409], [0.062, 3.81, 13.078], [0.556, 0.656, 18.477], [0.411, 5.837, 15.722], [1.408, 2.862, 16.51], [0.526, 9.454, 13.948]]}, "structure_after_r2SCAN": {"cell_angstrom": [10.5, 10.5, 30.0], "elements": "Si O O Si O O Si O O O O O O O O O O O Si Si O Si O O O O Si Si O O Si O O Si Si O Si O Si Si O O O O Si Si O O O O O O O Si Si O O O Si Si Si O O Si O O O Si O O O Si O O O O Hf O O O O Hf O O O O Hf O O O O O O Hf O Hf O O Hf O O O O Hf Hf Hf Hf Hf O Hf Hf Hf Hf O Hf Hf Hf O Hf O O O O Hf O Hf O O O O O O O O O O Hf O O Hf O Hf O O O Ra O Ra O Ra Ra Ra O Ra Ra O O O O Ra", "tags": "0010011010001101100100001001101110110010011110000110110111001001011101011112112111121122221212222122122211212111212211221112211122121222112221121111111111111111", "positions_angstrom": [[9.808, 4.388, 6.261], [6.827, 3.411, 8.055], [9.064, 6.325, 12.064], [0.954, 9.727, 6.708], [6.502, 7.398, 5.712], [4.949, 6.756, 10.053], [3.004, 4.571, 9.553], [2.878, 5.903, 8.617], [8.71, 7.693, 9.988], [0.759, 0.532, 5.723], [5.803, 4.938, 6.264], [9.678, 7.114, 7.716], [5.483, 2.057, 13.01], [2.743, 4.312, 14.319], [9.866, 4.404, 7.876], [2.916, 8.298, 9.405], [9.346, 1.651, 12.188], [4.779, 7.23, 7.549], [6.358, 0.833, 6.696], [8.786, 0.294, 11.448], [8.28, 4.0, 5.867], [10.03, 7.358, 6.153], [0.396, 3.266, 5.768], [7.738, 0.859, 7.595], [6.32, 5.754, 11.632], [0.888, 8.255, 6.027], [6.811, 3.658, 6.458], [9.916, 6.992, 10.87], [4.729, 0.192, 11.275], [4.859, 0.7, 7.412], [0.039, 4.35, 9.359], [3.446, 7.488, 11.856], [4.574, 5.854, 13.274], [3.263, 0.778, 7.847], [5.728, 3.198, 9.17], [3.582, 4.878, 11.037], [3.914, 7.117, 8.893], [10.159, 9.804, 7.73], [5.856, 1.281, 11.669], [6.037, 6.415, 6.908], [4.265, 3.652, 8.874], [8.077, 3.958, 12.489], [7.171, 0.387, 11.814], [1.593, 3.813, 9.385], [4.594, 6.114, 11.606], [0.844, 1.93, 6.573], [7.196, 6.24, 8.066], [6.655, 10.052, 5.715], [10.175, 5.834, 5.586], [2.904, 2.038, 11.762], [0.059, 5.841, 9.934], [2.39, 1.992, 7.136], [2.262, 9.877, 11.358], [3.177, 0.682, 11.003], [7.415, 8.677, 6.11], [0.818, 7.792, 11.221], [9.656, 3.47, 10.381], [3.159, 0.961, 9.409], [9.21, 0.554, 8.242], [8.287, 7.394, 8.484], [9.493, 3.262, 11.998], [6.299, 2.237, 5.852], [8.869, 8.301, 5.465], [2.367, 8.291, 10.947], [10.222, 1.77, 7.773], [7.386, 6.177, 14.015], [3.005, 7.016, 15.083], [3.739, 5.655, 14.654], [7.6, 8.695, 7.752], [8.988, 0.465, 9.828], [2.43, 9.941, 7.376], [7.652, 5.568, 12.576], [8.393, 9.932, 18.588], [9.471, 3.704, 15.798], [6.686, 0.356, 20.651], [6.699, 9.401, 24.24], [10.194, 2.96, 17.631], [2.492, 5.328, 17.726], [3.201, 9.403, 24.242], [9.762, 2.601, 19.899], [0.747, 8.866, 16.555], [6.682, 9.442, 17.377], [10.072, 0.823, 15.37], [4.946, 6.998, 22.238], [4.568, 5.083, 15.951], [2.768, 0.689, 14.138], [4.944, 3.0, 23.814], [10.198, 6.962, 24.199], [1.448, 9.722, 22.429], [3.198, 4.148, 24.252], [4.319, 2.948, 18.521], [6.695, 1.707, 24.185], [8.274, 9.28, 16.081], [3.198, 0.338, 22.708], [1.44, 1.752, 22.229], [6.7, 0.338, 22.712], [4.944, 1.747, 22.228], [6.114, 2.342, 10.401], [10.199, 0.342, 22.715], [10.199, 9.405, 24.247], [10.203, 10.736, 20.605], [4.949, 9.72, 22.423], [8.448, 1.751, 22.233], [4.95, 8.254, 23.818], [1.2, 1.562, 20.028], [8.382, 1.062, 19.776], [1.445, 3.0, 23.819], [0.638, 4.232, 14.854], [6.693, 4.149, 24.242], [1.901, 7.186, 16.922], [8.436, 4.207, 20.158], [1.437, 5.306, 19.589], [8.451, 8.254, 23.819], [5.435, 0.286, 18.412], [6.696, 5.588, 22.718], [3.196, 5.589, 22.724], [9.842, 10.29, 16.945], [7.052, 5.557, 20.553], [1.448, 8.256, 23.824], [10.196, 1.709, 24.189], [4.318, 2.396, 15.614], [1.434, 3.334, 19.076], [9.289, 9.47, 12.105], [10.198, 5.592, 22.725], [8.451, 7.0, 22.237], [3.566, 2.335, 13.754], [5.607, 9.738, 15.748], [9.124, 4.605, 18.314], [8.449, 4.474, 22.432], [8.452, 9.723, 22.426], [10.158, 5.355, 20.646], [3.198, 6.961, 24.195], [6.776, 7.633, 18.007], [3.194, 1.707, 24.18], [1.447, 4.475, 22.437], [6.701, 6.958, 24.189], [3.392, 3.637, 16.904], [6.997, 2.734, 19.76], [4.943, 4.471, 22.427], [8.446, 3.002, 23.819], [10.195, 4.151, 24.251], [5.163, 1.592, 19.841], [3.066, 5.698, 20.558], [1.444, 7.003, 22.241], [8.678, 1.666, 17.649], [8.557, 6.404, 16.29], [0.902, 7.063, 18.783], [6.038, 8.564, 13.614], [3.407, 8.077, 17.778], [5.161, 5.78, 18.81], [7.566, 1.942, 15.068], [3.253, 10.584, 16.714], [3.146, 0.792, 20.376], [8.979, 7.798, 19.91], [3.071, 8.455, 20.27], [0.171, 3.808, 12.927], [0.735, 0.936, 18.169], [0.568, 6.022, 15.539], [1.47, 3.103, 16.364], [0.748, 9.462, 13.818]]}, "run_times": ["melt and quench of 2 cells with the learned potential PET-MAD, 64 runs (160 atoms): 1,939 to 7,159 s each on 4 vCPUs (AMD EPYC, Intel Xeon).", "r²SCAN relaxation, 127 runs (160 atoms): 325 to 2,593 s each on 16 vCPUs (AMD EPYC, Intel Xeon).", "HSE06 single point, 4 runs (160 atoms): 514 to 801 s each on 16 vCPUs (AMD EPYC, Intel Xeon)."]}